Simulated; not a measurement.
{"formula": "Mg8RhIn2", "space_group": "Immm", "property": "electric field gradients and quadrupole couplings", "method": {"name": "r²SCAN", "program": "dft", "known_error": "In our tests on 74 crystals, 83 quadrupole couplings of various elements lay typically 10% from the measured ones, and within 25% four times in five, though small ones can be far off."}, "notes": ["The gradients are for atoms at rest. Vzz is the tensor's principal value of largest size. A coupling is the size of eQVzz/h, for the isotope's tabulated quadrupole moment Q (Stone, IAEA, INDC(NDS)-0833, 2021). A site's number counts its element's sites in the structure's order.", "Spin–orbit coupling is left out, which can move the gradients at and beside In. In our tests it moved some heavy elements' by next to nothing, and Bi's in Bi₂Se₃ by over half."], "caution": "Some of these results are doubtful; see the notes after them.", "values": {"sites": {"Mg1": {"Vzz_1e21_V_per_m2": -1.3, "asymmetry": 0.16, "isotope": "25Mg", "quadrupole_coupling_size_MHz": 6.25, "highest_NQR_line_MHz": 1.87}, "Mg2": {"Vzz_1e21_V_per_m2": 0.67, "asymmetry": 0.26, "isotope": "25Mg", "quadrupole_coupling_size_MHz": 3.23, "highest_NQR_line_MHz": 0.956}, "Mg3": {"Vzz_1e21_V_per_m2": 1.39, "asymmetry": 0.96, "isotope": "25Mg", "quadrupole_coupling_size_MHz": 6.68, "highest_NQR_line_MHz": 1.78}, "Rh": {"Vzz_1e21_V_per_m2": -4.44, "asymmetry": 0.53}, "In": {"Vzz_1e21_V_per_m2": -5.31, "asymmetry": 0.08, "Vzz_axis": "along a", "isotope": "115In", "quadrupole_coupling_size_MHz": 99.2, "highest_NQR_line_MHz": 16.5}}}, "structure": {"cell": {"a": 4.769, "b": 6.812, "c": 14.285}, "sites": [["Mg", "4g", 0, 0.2312, 0], ["Mg", "4i", 0, 0, 0.1775], ["Mg", "8l", 0, 0.2402, 0.3668], ["Rh", "2b", 0, 0.5, 0.5], ["In", "4j", 0.5, 0, 0.319]], "relaxed_in": "r²SCAN", "starting_structure": "a calculated one from the Alexandria database"}, "ground_state": {"method": "r²SCAN", "program": "dft", "energy_above_hull_meV_per_atom": 19, "magnetic_order": "none"}, "notes_on_the_results": {"notes": ["At In, a coarser mesh of k-points changes the gradient by 9%.", "By Löwdin's projections, In's p orbital along the axis of Vzz holds 1.32 electrons, and the two across it 1.28 each on average. These counts move charge from anions to cations, so they compare only between sites with like neighbours, and to about 0.03 electron. In our tests an imbalance of under 0.2 electron followed the gradient poorly.", "At Mg1, Mg2, Mg3 and Rh, a coarser mesh of k-points may change the gradient by up to a quarter, or by 0.04 × 10²¹ V/m² where it is small.", "Where the asymmetry is near 1, Vzz's sign and axis say little.", "The remaining notes are on the crystal's structure and ground state.", "The crystal's relaxation began in space group C2/m with 11 atoms in the primitive cell, and ended within 0.03 Å of the higher symmetry of space group Immm."]}, "run_times": {"this_property": ["r²SCAN single point with electric field gradients, 2 runs (11 atoms): 8 s (432 k-points) and 9 s (960 k-points) on 16 vCPUs.", "r²SCAN single point (11 atoms, 432 k-points): 11 s on 16 vCPUs (Intel Xeon).", "Together these used 7.5 vCPU-minutes."]}}